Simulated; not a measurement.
{"solid": "RuAl6", "about": "A crystal that was tested as a rival to conductors in their atomic layer deposition. It may be unstable, or no solid at these temperatures. It was relaxed from a database's structure, with no shaking. No other forms were searched, so this needn't be the lowest or the usual one.", "method": "Plane-wave PAW DFT, with no Hubbard U or spin–orbit coupling. rev-vdW-DF2 made the structures, and the other functionals are single points on those. Each energy had a search for lower electronic states, and is extrapolated to no smearing. optB88-vdW is close kin to rev-vdW-DF2, so their agreement shows little, and RPBE has no dispersion, which leaves layered and molecular crystals strained or unbound. Every functional's thermal terms come from rev-vdW-DF2's harmonic phonons (by phonopy), at a fixed volume, with no electronic, magnetic or configurational entropy. Melting, sublimation and other changes of phase are ignored.", "lab_check": "Against 26 measured enthalpies of formation of silicides and aluminides, the mean absolute error was 0.032 eV an atom (5.9% of the mean size) in rev-vdW-DF2, 0.046 (8.6%) in r²SCAN+rVV10, 0.049 (9.1%) in optB88-vdW and 0.026 (4.8%) in RPBE. In rev-vdW-DF2, 226 differences between them of over 0.1 eV an atom (0.29 on average) were 15% off, and 100% had the right sign. So rev-vdW-DF2 met our pass mark (0.07 eV an atom and 15%, with differences under 50% off and 85% right in sign). Other solids weren't checked.", "formation_in_eV_an_atom": {"from": "solid Ru and solid Al", "static_energy": {"rev-vdW-DF2": -0.318, "r²SCAN+rVV10": -0.339, "optB88-vdW": -0.334, "RPBE": -0.317}, "agreement_on_that": "The methods agree on the sign, and range over 0.02 eV an atom, or 7% of their mean.", "enthalpy_at_298_K": {"rev-vdW-DF2": -0.315, "r²SCAN+rVV10": -0.337, "optB88-vdW": -0.332, "RPBE": -0.315}, "free_energy_at_200_°C": {"rev-vdW-DF2": -0.31, "r²SCAN+rVV10": -0.331, "optB88-vdW": -0.326, "RPBE": -0.309}, "free_energy_at_300_°C": {"rev-vdW-DF2": -0.308, "r²SCAN+rVV10": -0.329, "optB88-vdW": -0.325, "RPBE": -0.308}, "free_energy_at_400_°C": {"rev-vdW-DF2": -0.307, "r²SCAN+rVV10": -0.328, "optB88-vdW": -0.323, "RPBE": -0.306}}, "in_rev-vdW-DF2": {"space_group": "Cmcm (63)", "volume_in_Å³_an_atom": 15.82, "shortest_distances_in_Å": {"Al–Al": 2.582, "Al–Ru": 2.515}, "structure": {"cell": {"a_Å": 4.972, "b_Å": 4.972, "c_Å": 9.035, "alpha": 90.0, "beta": 90.0, "gamma": 82.566}, "fractional_positions": "Al 0.3191 0.3191 0.0000; Al 0.6809 0.6809 0.5000; Al 0.6809 0.6809 0.0000; Al 0.3191 0.3191 0.5000; Al 0.8590 0.1410 0.0997; Al 0.1410 0.8590 0.5997; Al 0.8590 0.1410 0.4003; Al 0.1410 0.8590 0.9003; Al 0.0221 0.6180 0.2500; Al 0.9779 0.3820 0.7500; Al 0.3820 0.9779 0.2500; Al 0.6180 0.0221 0.7500; Ru 0.5363 0.4637 0.2500; Ru 0.4637 0.5363 0.7500"}, "phonons": {"atoms_in_the_supercell": 56, "highest_in_cm⁻¹_with_no_LO–TO_splitting": 436, "zero_point_energy_in_eV_an_atom": 0.042, "entropy_at_298_K_in_J/K_a_mole_of_formula_units": 188.0}}, "doubts": ["Some of these results are doubtful; see the notes after them."], "notes_on_the_results": {"doubts": ["0.5% of its modes are imaginary, down to 49i cm⁻¹, so either this structure would distort or the supercell or its k-mesh is too small. They count as 50 cm⁻¹, which makes its entropy doubtful."]}, "run_times": ["rev-vdW-DF2 relaxation of a crystal (14 atoms): 6 s on 16 vCPUs (AMD EPYC).", "rev-vdW-DF2 single point, with a search for lower electronic states (14 atoms): 13 s on 16 vCPUs (AMD EPYC).", "r²SCAN+rVV10 single point, with a search for lower electronic states (14 atoms): 24 s on 16 vCPUs (AMD EPYC).", "optB88-vdW single point, with a search for lower electronic states (14 atoms): 14 s on 16 vCPUs (AMD EPYC).", "RPBE single point, with a search for lower electronic states (14 atoms): 11 s on 16 vCPUs (AMD EPYC).", "rev-vdW-DF2 forces for phonopy's finite displacements, in the DFT code (56 atoms): 99 s on 16 vCPUs (AMD EPYC)."]}